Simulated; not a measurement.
{"formula": "BiAuOTe", "space_group": "P4/nmm", "property": "elastic stiffness", "method": {"name": "r²SCAN, from the stresses under strains of about 1% with the atoms relaxed, at 0 K", "program": "dft", "known_error": "In our tests of r²SCAN on semiconductors and insulators without moments, the bulk modulus was typically 6% from the measured one (167 crystals), and the shear modulus 4%, mostly too high (57). The strained cells have tetrahedra with Blöchl's correction."}, "notes": ["The constants are the independent ones, in Voigt's notation, with x along a and y in the plane of a and b.", "The first three moduli are a polycrystal's, as Hill's means of Reuss's and Voigt's bounds, and they give the sound speeds and the Debye temperature. The hydrostatic bulk modulus is a single crystal's, in the limit of zero pressure. The minimum conductivity is Cahill's estimate of what vibrations alone would carry in the same solid fully disordered, at high temperature, and isn't the crystal's.", "An elastically stable crystal can still have unstable vibrations.", "The values leave out spin–orbit coupling.", "The remaining notes are on the crystal's structure and ground state.", "The ground state's two gaps alone don't show whether spin–orbit coupling has inverted the bands.", "Without spin–orbit coupling, the gap in r²SCAN of a compound of Pb, Bi or Po can be far wider than the real one, as it is in PbTe and Bi₂Te₃.", "With spin–orbit coupling a gap in r²SCAN is usually too narrow, unless the bands are inverted, so it needn't be nearer the real one than the gap without."], "structure": {"origin_choice": 2, "cell": {"a": 4.054, "c": 10.251}, "sites": [["Bi", "2c", 0.25, 0.25, 0.3812], ["Au", "2a", 0.75, 0.25, 0], ["O", "2b", 0.75, 0.25, 0.5], ["Te", "2c", 0.25, 0.25, 0.795]], "relaxed_in": "r²SCAN", "starting_structure": "a calculated one from the Open Quantum Materials Database"}, "values": {"bulk_modulus_GPa": 78.4, "shear_modulus_GPa": 33.2, "young_modulus_GPa": 87.3, "poisson_ratio": 0.31, "elastically_stable": true, "elastic_constants_GPa": {"C11": 139, "C12": 62.8, "C13": 52.8, "C33": 103, "C44": 27.7, "C66": 43.4}, "density_g_per_cm3": 10.8, "hydrostatic_bulk_modulus_GPa": 77.3, "bulk_modulus_bounds_GPa": [77.3, 79.6], "shear_modulus_bounds_GPa": [32.6, 33.8], "universal_anisotropy_index": 0.22, "bulk_over_shear_modulus": 2.36, "young_moduli_along_x_y_z_GPa": [99.9, 99.9, 75.0], "linear_compressibilities_along_x_y_z_per_TPa": [3.31, 3.31, 6.34], "longitudinal_sound_speed_km_per_s": 3.37, "transverse_sound_speed_km_per_s": 1.75, "mean_sound_speed_km_per_s": 1.96, "debye_temperature_K": 211, "minimum_lattice_thermal_conductivity_W_per_m_K": 0.5}, "ground_state": {"method": "r²SCAN", "program": "dft", "energy_above_hull_meV_per_atom": 99, "magnetic_order": "none"}, "run_times": {"this_property": ["r²SCAN relaxation in a fixed cell for the elastic constants, 5 runs (8 atoms, 2,023 k-points): from 14 s (1 step) to 74 s (6 steps) on 16 vCPUs, summing to 3.1 min.", "r²SCAN single point for the elastic constants (8 atoms, 2,023 k-points): 12 s on 16 vCPUs (Intel Xeon).", "Together these used 53 vCPU-minutes."]}}